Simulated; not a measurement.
{"formula": "Zn3BeSe4", "space_group": "P-43m", "property": "lattice thermal conductivity", "of": {"temperature_K": 300}, "method": {"name": "the phonons' Boltzmann equation with three-phonon, four-phonon and isotope scattering, and wave-like tunnelling between branches, on forces from r²SCAN", "program": "The DFT code, phono3py 4.13 and FourPhonon 1.3, with our own scripts for the force constants", "known_error": "In our test of r²SCAN near 300 K on 44 crystals that are bonded in three dimensions, it lay typically 13% above single crystals' measured values and 50% above polycrystals', and one in ten was off by a factor of 2."}, "notes": ["Zn and Be are ordered here on sites with like surroundings, over which a real sample may mix them at random. The conductivity is the ordered model's. Scattering by disorder is left out, so the disordered alloy's may be several times lower, above all where it mixes unlike masses.", "The conductivity is a mean over directions, for the perfect lattice as it is at 0 K, whether or not that survives to this temperature.", "The force constants were fitted to the forces in 78 randomly displaced supercells, with Born charges found by perturbation theory with r²SCAN.", "The strongest bonds set the cubic forces' share, which says little of a loosely held atom.", "The carriers' medians are weighted by the heat that each mode carries, and that of the free path needn't be the product of the other two. These medians follow whichever modes still carry the heat, so more scattering can raise them.", "Branches are counted from the lowest at each wavevector.", "The phonons' mesh has 1,331 wavevectors, and a listed mode's share of the heat is that of all its equivalent wavevectors together. The modes nearest Γ also stand for the longer waves that the mesh misses, so their shares, and those of the lowest frequencies, depend on the mesh.", "Tunnelling between branches is in the conductivity, and is left out of the shares of the heat and of the medians.", "The grains' walls are taken to scatter every phonon.", "Wavevectors q are in the reciprocal axes of the conventional cell.", "The remaining notes are on the crystal's structure and ground state.", "The gap in r²SCAN is typically 20 to 30% too narrow, by our tests."], "values": {"conductivity_W_per_m_K": 16, "isotopically_pure_conductivity_W_per_m_K": 17, "conductivity_in_100_nm_grains_W_per_m_K": 7.3, "frequency_below_which_heat_is_carried_in_100_nm_grains_cm-1": {"50%": 64, "90%": 137}, "percent_of_heat_by_the_lowest_three_branches_in_100_nm_grains": 60, "lattice_thermal_diffusivity_mm2_per_s": 8.9, "isochoric_heat_capacity_MJ_per_m3_K": 1.79, "heat_carriers": {"median_free_path_nm": 130, "median_speed_km_per_s": 2.2, "median_lifetime_ps": 48, "percent_of_heat_capacity_that_carries_half_the_heat": 1.6}, "frequency_below_which_heat_is_carried_cm-1": {"50%": 54, "90%": 96}, "percent_of_heat_by_frequency_cm-1": {"0 to 20": 9, "20 to 40": 22, "40 to 60": 31, "60 to 80": 19, "80 to 100": 10, "100 to 120": 3, "120 to 140": 1, "over 140": 5}, "percent_of_heat_by_branch": {"1": 31, "2": 23, "3": 23, "4": 3, "5": 2, "6": 6, "7 to 24": 12}, "modes_that_carry_the_most_heat": [{"branch": 3, "at": "q = (1/11, 0, 0)", "equivalent_wavevectors": 6, "frequency_cm-1": 24, "speed_km_per_s": 4.4, "lifetime_ps": 200, "percent_of_heat": 4.8}, {"branch": 3, "at": "q = (1/11, 1/11, 0)", "equivalent_wavevectors": 12, "frequency_cm-1": 37, "speed_km_per_s": 4.7, "lifetime_ps": 98, "percent_of_heat": 4.6}, {"branch": 3, "at": "q = (2/11, 1/11, 0)", "equivalent_wavevectors": 24, "frequency_cm-1": 56, "speed_km_per_s": 4.3, "lifetime_ps": 60, "percent_of_heat": 3.7}, {"branch": 1, "at": "q = (1/11, 1/11, 0)", "equivalent_wavevectors": 12, "frequency_cm-1": 16, "speed_km_per_s": 2.0, "lifetime_ps": 360, "percent_of_heat": 3.4}, {"branch": 1, "at": "q = (1/11, 0, 0)", "equivalent_wavevectors": 6, "frequency_cm-1": 16, "speed_km_per_s": 2.9, "lifetime_ps": 270, "percent_of_heat": 2.9}, {"branch": 2, "at": "q = (1/11, 0, 0)", "equivalent_wavevectors": 6, "frequency_cm-1": 16, "speed_km_per_s": 2.9, "lifetime_ps": 270, "percent_of_heat": 2.9}, {"branch": 1, "at": "q = (2/11, 1/11, 0)", "equivalent_wavevectors": 24, "frequency_cm-1": 28, "speed_km_per_s": 2.6, "lifetime_ps": 100, "percent_of_heat": 2.5}, {"branch": 3, "at": "q = (2/11, 1/11, 1/11)", "equivalent_wavevectors": 24, "frequency_cm-1": 64, "speed_km_per_s": 4.5, "lifetime_ps": 38, "percent_of_heat": 2.5}], "heat_capacity_weighted_anharmonic_linewidth_percent_of_frequency": 0.67, "cubic_forces_at_classical_thermal_displacements_percent_of_harmonic": 19, "four_phonon_percent_of_heat_carrying_phonons_scattering": 13, "tunnelling_percent_of_conductivity": 1}, "structure": {"cell": {"a": 5.54}, "sites": [["Zn", "3c", 0, 0.5, 0.5], ["Be", "1a", 0, 0, 0], ["Se", "4e", 0.2367, 0.2367, 0.2367]], "relaxed_in": "r²SCAN", "starting_structure": "a calculated one, made by putting other elements into a structure from the Materials Project or the Crystallography Open Database and relaxing it with the learned potential PET-OMat"}, "ground_state": {"method": "r²SCAN", "program": "dft", "energy_above_hull_meV_per_atom": 17, "magnetic_order": "none"}, "notes_on_the_results": {"notes": ["The conductivity would be 17% higher without four-phonon scattering, and 2% lower in the relaxation-time approximation.", "Our own correction for the longest sound waves, which phono3py's mesh samples poorly, gives 9% of the conductivity.", "By the fitted force constants, the lowest optical mode at Γ is 76 cm⁻¹, with 61% of its kinetic energy on Zn and 39% on Se; and the lowest mode of the waves that double the cell, at R, is 60 cm⁻¹, with 52% of its kinetic energy on Zn and 48% on Se.", "A separate calculation of its harmonic spectrum, by frozen waves, found no imaginary mode at its own wavevectors."]}, "run_times": {"this_property": ["Drawing of randomly displaced supercells: 1 s on 4 vCPUs (AMD EPYC).", "r²SCAN single point, 48 runs: from 11 s (40 atoms, 9 k-points) to 32 s (40 atoms, 12 k-points) on 16 vCPUs, summing to 12 min.", "r²SCAN single point, 34 runs: from 17 s (24 atoms, 9 k-points) to 39 s (32 atoms, 12 k-points) on 4 vCPUs (AMD EPYC), summing to 17 min.", "r²SCAN DFPT permittivity and Born charges with their ground state (8 atoms, 5×5×5 k-mesh, further k-points of its own for the field's response): 31 s on 4 vCPUs (AMD EPYC).", "phono3py and FourPhonon, phonon Boltzmann transport with three-phonon scattering and randomly sampled four-phonon processes, after a fit of force constants to given forces (8 atoms, 1,331 three-phonon q-points): 60 s on 16 vCPUs (Intel Xeon).", "Together these used 4.7 vCPU-hours."]}}